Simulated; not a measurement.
{"formula": "YAlO3", "space_group": "Pnma", "property": "point defect", "of": {"defect": "interstitial Y"}, "method": {"name": "HSE06 supercell at one k-point, with the atoms relaxed from where r²SCAN left them after a search in PBEsol, and corrected for its size, with r²SCAN's changes of energy in a larger supercell of 200 atoms", "program": "VASP 6.6.1, with our DFT code for the band gap and the permittivities, and pydefect 0.10.1 for the correction", "known_error": "This sort of defect wasn't checked systematically, but donors' levels deeper than 0.1 eV were 0.3 eV from measured ones on average, and anion vacancies' 0.5 eV; those tests had no larger supercell and no relaxation in the hybrid."}, "notes": ["Charges from +3 to −3 were calculated, in a supercell of 80 atoms whose images lie 10.4 Å apart. There, at one mean-value k-point, away from Γ, VASP relaxed 44 defect structures with PBEsol, and then, with r²SCAN, the best at each charge that the defect held. A relaxation stops, often at its first step in the second functional, once it is predicted to gain under 4 meV more in the first or 8 meV in the second, and that gain is counted. One that runs out of steps may have up to 50 meV left. The size correction (after Kumagai and Oba) uses a static permittivity of 16.2 to 17.6 by axis.", "Each charge's spin was chosen at a k-point that splits degenerate levels, and in PBEsol unless another came close there, so a higher one may be the true one. Only its likeliest places were calculated, so a lower one may have been missed. Only the nearest neighbours are listed, so longer bonds may be left out.", "The remaining notes are on the crystal's structure and ground state.", "The gap in r²SCAN is typically 20 to 30% too narrow, by our tests."], "caution": "Some of these results are doubtful; see the notes after them.", "structure": {"cell": {"a": 5.326, "b": 7.378, "c": 5.18}, "sites": [["Y", "4c", 0.0528, 0.25, 0.4879], ["Al", "4a", 0, 0, 0], ["O", "4c", 0.4783, 0.25, 0.584], ["O", "8d", 0.2066, 0.5443, 0.7063]], "relaxed_in": "r²SCAN", "starting_structure": "a calculated one from the Materials Project"}, "values": {"host_band_gap_eV": 7.43, "stable_charges": [3, 2, 1, 0, -1, -2, -3], "transition_levels": [{"charges": "+3/+2", "above_valence_band_eV": 4.26, "below_conduction_band_eV": 3.17}, {"charges": "+2/+1", "above_valence_band_eV": 5.27, "below_conduction_band_eV": 2.16}, {"charges": "+1/0", "above_valence_band_eV": 6.49, "below_conduction_band_eV": 0.94}, {"charges": "0/-1", "above_valence_band_eV": 6.54, "below_conduction_band_eV": 0.89}, {"charges": "-1/-2", "above_valence_band_eV": 6.85, "below_conduction_band_eV": 0.58}, {"charges": "-2/-3", "above_valence_band_eV": 7.21, "below_conduction_band_eV": 0.22}], "capture_of_a_carrier": {"charge_before": 2, "captures": "hole", "zero_phonon_line_eV": 4.26, "relaxation_energy_eV": 0.77, "mean_phonon_energy_meV": 71, "huang_rhys_factor": 10.9, "classical_barrier_to_nonradiative_capture_eV": 3.94, "emission_peak_if_radiative_eV": 3.49, "emission_width_at_300_K_eV": 0.59}}, "ground_state": {"method": "r²SCAN", "program": "our DFT code", "energy_above_hull_meV_per_atom": 0, "magnetic_order": "none"}, "notes_on_the_results": {"notes": ["VASP then relaxed the perfect cell and seven of the defect's structures in HSE06, on the same lattice. The perfect cell's atoms moved by up to 0.02 Å, which gained 0.04 eV, and the defect's structures were given the same moves beforehand. The valence-band top is the perfect cell's highest level, moved by r²SCAN's step from its k-point to the true top. The gap of 7.43 eV is HSE06's by our DFT code on r²SCAN's structure, plus the 0.07 eV by which relaxing widened it at the cell's k-point.", "With r²SCAN, VASP also relaxed the states that are stable or nearly so in a larger supercell, of 200 atoms whose images lie 13.8 Å apart, and corrected them likewise. That changed their energies by −0.09 eV at +3, −0.05 eV at +2, −0.07 eV at +1, +0.16 eV at 0, +0.01 eV at −1, −0.05 eV at −2 and +0.03 eV at −3. HSE06 wasn't run in that cell, and its energies at those charges are given the same changes. A still larger cell might move a level by up to as much again, either way.", "As the Fermi level rises through the gap, the defect's charge goes from +3 to +2, then +1, then 0, then −1, then −2, then −3. (+3/+2) lies 4.26 eV above the valence-band top and 3.17 eV below the conduction-band bottom. (+2/+1) lies 5.27 eV above the valence-band top and 2.16 eV below the conduction-band bottom. (+1/0) lies 6.49 eV above the valence-band top and 0.94 eV below the conduction-band bottom. (0/−1) lies 6.54 eV above the valence-band top and 0.89 eV below the conduction-band bottom. (−1/−2) lies 6.85 eV above the valence-band top and 0.58 eV below the conduction-band bottom. (−2/−3) lies 7.21 eV above the valence-band top and 0.22 eV below the conduction-band bottom.", "Counting from the valence-band top, the study from r²SCAN's energies, in HSE06's gap of 7.36 eV on r²SCAN's structure, has (+3/+2) at 4.20 eV; (+2/+1) at 5.21 eV; (+1/0) at 6.41 eV; (0/−1) at 6.55 eV; (−1/−2) at 6.82 eV; (−2/−3) at 7.18 eV.", "At a charge of +3, it has 6 O at 2.02 to 2.27 Å and 1 Y at 2.46 Å, and one Y atom has moved 1.0 Å away from it. At a charge of +2, with one unpaired electron and 75% of the atoms' spin on two Y, it has 6 O at 2.08 to 2.34 Å and 1 Y at 2.46 Å, and one Y atom has moved 1.0 Å away from it. At a charge of +1, it has 6 O at 2.08 to 2.37 Å and 1 Y at 2.46 Å, and one Y atom has moved 1.0 Å away from it. At a charge of 0, with one unpaired electron and 76% of the atoms' spin on three Y, it has 6 O at 2.09 to 2.41 Å and 1 Y at 2.53 Å, and one Y atom has moved 1.1 Å away from it. At a charge of −1, it has 5 O at 2.13 to 2.47 Å and 1 Y at 2.36 Å, and one Y atom has moved 1.0 Å away from it.", "The defect's own relaxation in HSE06 gained 0.02 eV at +3, 0.02 eV at +2, 0.02 eV at +1, 0.02 eV at 0, 0.01 eV at −1, 0.02 eV at −2 and 0.04 eV at −3.", "At a charge of +2 the defect can capture a hole from the valence-band top, which frees 4.26 eV. The atoms then move, by 2.0 amu^½ Å in mass-weighted distance, and give 0.77 eV to phonons, so the emission peaks at 3.49 eV. Of that relaxation, 0.35 eV is the correction for the cell's size, mostly for the ions' polarisation beyond it. The motion and its forces are only those within the cell. By the forces that set off that motion, the phonons' mean energy is 71 meV, and so the Huang–Rhys factor is 11. That makes the band 0.55 eV wide at half its height in the cold, and 0.59 eV at 300 K. The two states' parabolas cross 3.9 eV up, which is the classical barrier to capture without light. Any error in HSE06's gap passes into these energies. Stiff modes rule the phonons' mean energy, so the Huang–Rhys factor is a lower bound. In our one test, HSE06 put the emission of C in GaN 0.6 eV too low.", "That near the conduction-band bottom, and at so high a charge, (−2/−3) may not lie in the gap at all, given the error of the correction for the cell's size.", "In r²SCAN another spin lay about as low at a charge of −3. The hybrid wasn't run with that spin, so such a charge may be more stable than it seems here.", "The charge 0 is stable by only 0.02 eV, which is within this method's error, so it may not be stable at all. In the study in r²SCAN, the last electron at a charge of −2 and −3 is bound hardly more deeply, if at all, than one that traps itself in the perfect crystal, which gains 0.43 eV with its self-interaction avoided. So it may belong or pass to the host, and those charges may not be stable. HSE06 often makes so wide a gap too narrow, by a few tenths of an eV or, in the widest, by over 2 eV, so levels may lie further from one edge or both than is given, and one just inside the true gap may be missed."]}, "run_times": {"this_property": ["Our DFT code, r²SCAN single point (20 atoms, 54 k-points): 7 s on 4 vCPUs (Intel Xeon 6975P-C).", "Our DFT code, HSE06 single point with band energies (20 atoms, 24 k-points, bands at 6 k-points): 25 s on 16 vCPUs (Intel Xeon 6975P-C).", "Our DFT code, r²SCAN single point with band energies (20 atoms, 96 k-points, bands at 4 k-points): 18 s on 4 vCPUs (Intel Xeon Platinum 8488C).", "Our DFT code, r²SCAN DFPT Γ-point phonons, permittivity and Born charges with their ground state (20 atoms, 54 k-points, further k-points of its own for the field's response): 4 s on one H100 GPU.", "pydefect, finite-size charge corrections, 62 runs: 1 to 3 s each on 4 vCPUs, summing to 2.2 min.", "Its runs, timed or not, include those on the perfect crystal, and the semilocal search for the defect's structures."]}}